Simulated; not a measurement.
{"formula": "LaPdPO", "space_group": "P4/nmm", "property": "electric field gradients and quadrupole couplings", "method": {"name": "r²SCAN", "program": "dft", "known_error": "In our tests on 74 crystals, 83 quadrupole couplings of various elements lay typically 10% from the measured ones, and within 25% four times in five, though small ones can be far off."}, "notes": ["The gradients are for atoms at rest. Vzz is the tensor's principal value of largest size. A coupling is the size of eQVzz/h, for the isotope's tabulated quadrupole moment Q (Stone, IAEA, INDC(NDS)-0833, 2021)."], "caution": "Some of these results are doubtful; see the notes after them.", "values": {"sites": {"La": {"Vzz_1e21_V_per_m2": 8.62, "asymmetry": 0.0, "Vzz_axis": "along c", "isotope": "139La", "quadrupole_coupling_size_MHz": 42.9, "highest_NQR_line_MHz": 9.2}, "Pd": {"Vzz_1e21_V_per_m2": null}, "P": {"Vzz_1e21_V_per_m2": 0.21, "asymmetry": 0.0}, "O": {"Vzz_1e21_V_per_m2": 0.7, "asymmetry": 0.0, "isotope": "17O", "quadrupole_coupling_size_MHz": 0.433, "highest_NQR_line_MHz": 0.13}}}, "structure": {"origin_choice": 2, "cell": {"a": 4.163, "c": 8.285}, "sites": [["La", "2c", 0.25, 0.25, 0.3577], ["Pd", "2a", 0.75, 0.25, 0], ["P", "2c", 0.25, 0.25, 0.8559], ["O", "2b", 0.75, 0.25, 0.5]], "relaxed_in": "r²SCAN", "starting_structure": "a calculated one from the Open Quantum Materials Database"}, "ground_state": {"method": "r²SCAN", "program": "dft", "energy_above_hull_meV_per_atom": 15, "magnetic_order": "none"}, "notes_on_the_results": {"notes": ["In 10²¹ V/m², Vzz comes out as +5.31 (asymmetry 0.00) at Pd. That isn't given as a value, since it's what is left of large parts that cancel, on which our codes have disagreed.", "At P and O, a coarser mesh of k-points may change the gradient by up to a quarter, or by 0.04 × 10²¹ V/m² where it is small."]}, "run_times": {"this_property": ["r²SCAN single point with electric field gradients (8 atoms, 2,744 k-points): 8 s on 16 vCPUs (AMD EPYC).", "r²SCAN single point with electric field gradients (8 atoms, 1,280 k-points): 21 s on 4 vCPUs (AMD EPYC).", "Together these used 3.5 vCPU-minutes."]}}